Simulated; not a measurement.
{"formula": "CaMg2Pt2", "space_group": "I4/mmm", "property": "Bader charges", "method": {"name": "r²SCAN, with Bader's analysis of the density", "program": "our DFT code", "known_error": "In our tests on over 100 crystals, our DFT code's and VASP's mean charges of an element differed by 0.01 e in the median, and by about 0.3 e at most, in perchlorates, where our DFT code's match a calculation with all the electrons."}, "notes": ["A Bader charge is not an oxidation state: in a salt it's usually smaller, and in an alloy it also counts how the atoms share the space.", "Our own script averages the atoms' charges, and gives any maximum of the density on a bond between two like atoms of a non-metal or metalloid to those atoms.", "Electrons between the atoms, as in an electride, count as an atom's unless the density has a maximum there.", "The values leave out spin–orbit coupling."], "structure": {"cell": {"a": 4.155, "c": 11.854}, "sites": [["Ca", "2a", 0, 0, 0], ["Mg", "4d", 0, 0.5, 0.25], ["Pt", "4e", 0, 0, 0.3904]], "relaxed_in": "r²SCAN", "starting_structure": "a calculated one from the Open Quantum Materials Database"}, "values": {"mean_charges_e": {"Ca": 1.46, "Mg": 1.53, "Pt": -2.26}, "mean_basin_volumes_Å3": {"Ca": 14.3, "Mg": 6.3, "Pt": 37.7}}, "ground_state": {"method": "r²SCAN", "program": "our DFT code", "energy_above_hull_meV_per_atom": 43, "magnetic_order": "none"}, "run_times": {"this_property": ["Our DFT code, r²SCAN single point with Bader charges (5 atoms, 864 k-points): 12 s on 4 vCPUs (AMD EPYC)."]}}